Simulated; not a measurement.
{"formula": "GdCBr", "space_group": "C2/m", "property": "magnetic ordering temperature, exchange couplings and magnons", "method": {"name": "r²SCAN linear response, with a classical Monte Carlo", "program": "The DFT code and UppASD 6.0.2"}, "notes": ["These values belong to the calculated collinear order, which may well not be the real one, and another order would have others.", "The spins are turned slightly, with all the electrons free to relax, and the energy is mapped on E = −Σ J e·e over pairs of unit vectors, so a positive J favours parallel spins.", "The model leaves out anisotropy, which can hold a collinear order against a small gain.", "The Curie–Weiss temperature is much rougher than an ordering temperature, and can have the wrong sign where couplings compete.", "A coupling's neighbours are the number of such pairs that an atom of its first site has, on average.", "The remaining notes are on the crystal's structure and ground state.", "Without a U, r²SCAN+rVV10 can turn an insulating oxide or halide with moments into a metal."], "caution": "Some of these results are doubtful; see the notes after them.", "values": {"neel_temperature_K": null, "mean_field_temperature_K": null, "curie_weiss_temperature_K": -13, "model_keeps_the_order": false, "magnon_bandwidth_meV": null, "mean_spins_with_what_they_induce_μB": {"Gd": 7.07}, "chief_couplings": [{"pair": "Gd–Gd", "distance_Å": 3.45, "neighbours": 1, "spins": "opposed", "J_meV": 4.24}, {"pair": "Gd–Gd", "distance_Å": 3.83, "neighbours": 2, "spins": "parallel", "J_meV": 3.0}, {"pair": "Gd–Gd", "distance_Å": 3.92, "neighbours": 2, "spins": "parallel", "J_meV": -0.43}, {"pair": "Gd–Gd", "distance_Å": 4.0, "neighbours": 4, "spins": "opposed", "J_meV": -2.14}, {"pair": "Gd–Gd", "distance_Å": 5.15, "neighbours": 2, "spins": "opposed", "J_meV": -0.57}, {"pair": "Gd–Gd", "distance_Å": 6.02, "neighbours": 1, "spins": "opposed", "J_meV": -3.88}, {"pair": "Gd–Gd", "distance_Å": 6.36, "neighbours": 2, "spins": "parallel", "J_meV": 0.86}, {"pair": "Gd–Gd", "distance_Å": 12.01, "neighbours": 2, "spins": "opposed", "J_meV": -0.37}, {"pair": "Gd–Gd", "distance_Å": 12.01, "neighbours": 4, "spins": "opposed", "J_meV": -0.26}, {"pair": "Gd–Gd", "distance_Å": 12.01, "neighbours": 2, "spins": "parallel", "J_meV": 0.0}]}, "measured": ["Measured: Curie-Weiss temperature -37 K (magnetic susceptibility)."], "structure": {"cell": {"a": 7.033, "b": 3.83, "c": 9.888, "beta": 94.62}, "sites": [["Gd", "4i", 0.144, 0, 0.1496], ["C", "4i", 0.4257, 0, 0.0373], ["Br", "4i", 0.1761, 0, 0.6598]], "relaxed_in": "r²SCAN+rVV10", "starting_structure": "a calculated one from the Materials Project"}, "ground_state": {"method": "r²SCAN+rVV10", "program": "dft", "energy_above_hull_meV_per_atom": 0, "magnetic_order": "antiferromagnetic"}, "notes_on_the_results": {"notes": ["An oxide or a halide without a gap is often a false metal, whose couplings can be far from the real crystal's.", "In this calculation it is a metal.", "All of one atom's couplings add up to: Gd +22.9 meV. In such a sum each counts as positive where it favours this order. The model fades them out between 12 and 24 Å, and each sum is of the faded ones, though the chief couplings are given whole. Couplings that aren't listed change these sums markedly. In the model, parallel spins lie 13 meV per spin above this order, with the structure held.", "Cooled in UppASD, the model ends in a spiral or canted state, 0.24 meV per spin below this order. That gain is 2.1% of the cooled state's energy. In that state the Gd–Gd pairs at 10.20 Å that are opposed in this order have a mean cosine of −0.35, and the Gd–Gd pairs at 12.01 Å that are opposed in this order have a mean cosine of −0.54.", "In a classical Monte Carlo (UppASD) the cooled state orders at 60 K, against 90 K in mean field. Since that state isn't the collinear order that was calculated, neither of its temperatures is given as a value. Couplings from small turns may not hold so far from the calculated order, so they suggest only that turning some spins would lower it. In one direction its order has next to no stiffness, since its layers or chains are hardly coupled or since couplings cancel, and a lone layer or chain of such spins never quite orders. So the Monte Carlo's figure is only an estimate: the temperature at which the order spreads across the finite sample that was simulated, or across one of its layers. Whether and where the real crystal orders would depend on its anisotropy and on quantum fluctuations, which are left out.", "The response is on a k-mesh of 378 points, with a smearing of 0.1 eV.", "A metal's distant couplings converge slowly. In our test on 142 metals of up to 16 atoms, by the force theorem, a k-mesh 1.5 times as fine, with the couplings faded out by 36 Å, changed the mean-field temperature by a median 1%. It changed those stiffnesses and magnon speeds that we would give as values by a median 3%, and one in ten by over 14%, and it reversed the order's stability against small turns in 9 of the metals.", "The remaining notes are on the crystal's structure and ground state.", "r²SCAN+rVV10 can choose the wrong magnetic order in a metal."]}, "run_times": {"this_property": ["r²SCAN single point (12 atoms, 60 k-points, spin-polarised, light settings): 12 s on 4 vCPUs (AMD EPYC).", "r²SCAN single point with exchange couplings (12 atoms, 378 k-points, spin-polarised): 4.3 min on 16 vCPUs (Intel Xeon).", "UppASD, classical Heisenberg Monte Carlo temperature scan with the model's ground state (4 spins and 1,784 couplings per cell, supercells of some thousands of spins): 19 min on 2 vCPUs (AMD EPYC).", "Together these used 1.8 vCPU-hours."]}}